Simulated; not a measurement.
{"formula": "CaBiO2F", "space_group": "P2_1/m", "property": "infrared spectrum", "method": {"name": "r²SCAN, from the harmonic vibrations at Γ and the Born charges", "program": "dft", "known_error": "In our tests of r²SCAN on 200 measured infrared and Raman lines of 41 crystals, half of the frequencies were within 1.6% and nine in ten within 7%, soft ones worst, but no intensity was compared with a measurement."}, "notes": ["By symmetry, the optical modes are 10Ag + 5Bg, seen in Raman spectra alone; and 4Au + 8Bu, seen in infrared spectra alone.", "Only a few kinds of bond are examined in naming a mode's motion, so it may also stretch others.", "The lines are at their harmonic, transverse frequencies. Stability away from Γ wasn't calculated. Intensities are areas, averaged over directions and for a mole of the formula as it's written. A relative one has the largest as 100, and is null where symmetry forbids the line. Brackets give the direction of the field that is absorbed. Only the main shares of the kinetic energy are given.", "The values leave out spin–orbit coupling.", "The remaining notes are on the crystal's structure and ground state.", "With spin–orbit coupling a gap in r²SCAN is usually too narrow, so it needn't be nearer the real one than the gap without."], "caution": "Some of these results are doubtful; see the notes after them.", "structure": {"cell": {"a": 6.124, "b": 3.955, "c": 7.905, "beta": 118.42}, "sites": [["Ca", "2e", 0.2131, 0.25, 0.4583], ["Bi", "2e", 0.2148, 0.25, 0.9563], ["O", "2e", 0.9637, 0.25, 0.0864], ["O", "2e", 1.0362, 0.25, 0.6611], ["F", "2e", 0.5271, 0.25, 0.3781]], "relaxed_in": "r²SCAN", "starting_structure": "a calculated one from the Open Quantum Materials Database"}, "values": {"infrared_active_lines": 12, "strongest_line_cm-1": 291, "its_intensity_km_per_mol": 825, "total_intensity_km_per_mol": 3093, "highest_polar_longitudinal_frequency_cm-1": 661, "lines": [{"frequency_cm-1": 77, "symmetry": "Bu (⊥ b)", "relative_intensity": 0, "raman_active": false, "kinetic_energy": "Ca 41%, Bi 22%, F 20%"}, {"frequency_cm-1": 80, "symmetry": "Au (∥ b)", "relative_intensity": 3, "raman_active": false, "kinetic_energy": "F 66%, Bi 18%"}, {"frequency_cm-1": 82, "symmetry": "Ag", "relative_intensity": null, "raman_active": true, "kinetic_energy": "Bi 85%"}, {"frequency_cm-1": 92, "symmetry": "Bg", "relative_intensity": null, "raman_active": true, "kinetic_energy": "Bi 97%"}, {"frequency_cm-1": 139, "symmetry": "Ag", "relative_intensity": null, "raman_active": true, "kinetic_energy": "Bi 71%, Ca 18%"}, {"frequency_cm-1": 139, "symmetry": "Au (∥ b)", "relative_intensity": 6, "raman_active": false, "kinetic_energy": "Ca 61%, F 28%"}, {"frequency_cm-1": 146, "symmetry": "Bu (⊥ b)", "relative_intensity": 4, "raman_active": false, "kinetic_energy": "F 70%"}, {"frequency_cm-1": 168, "symmetry": "Bg", "relative_intensity": null, "raman_active": true, "kinetic_energy": "Ca 87%"}, {"frequency_cm-1": 177, "symmetry": "Ag", "relative_intensity": null, "raman_active": true, "kinetic_energy": "F 69%"}, {"frequency_cm-1": 191, "symmetry": "Bg", "relative_intensity": null, "raman_active": true, "kinetic_energy": "F 92%"}, {"frequency_cm-1": 197, "symmetry": "Ag", "relative_intensity": null, "raman_active": true, "kinetic_energy": "Ca 77%"}, {"frequency_cm-1": 227, "symmetry": "Bu (⊥ b)", "relative_intensity": 44, "raman_active": false, "kinetic_energy": "Ca 58%, F 26%, O 15%"}, {"frequency_cm-1": 264, "symmetry": "Ag", "relative_intensity": null, "raman_active": true, "kinetic_energy": "O 55%, F 39%"}, {"frequency_cm-1": 269, "symmetry": "Ag", "relative_intensity": null, "raman_active": true, "kinetic_energy": "F 51%, O 34%"}, {"frequency_cm-1": 272, "symmetry": "Bu (⊥ b)", "relative_intensity": 21, "raman_active": false, "kinetic_energy": "O 61%, Ca 29%"}, {"frequency_cm-1": 291, "symmetry": "Au (∥ b)", "relative_intensity": 100, "raman_active": false, "kinetic_energy": "O 85%"}, {"frequency_cm-1": 302, "symmetry": "Bu (⊥ b)", "relative_intensity": 11, "raman_active": false, "kinetic_energy": "F 54%, Ca 28%"}, {"frequency_cm-1": 308, "symmetry": "Ag", "relative_intensity": null, "raman_active": true, "kinetic_energy": "Ca 82%, F 16%"}, {"frequency_cm-1": 327, "symmetry": "Bg", "relative_intensity": null, "raman_active": true, "kinetic_energy": "O 96%"}, {"frequency_cm-1": 330, "symmetry": "Ag", "relative_intensity": null, "raman_active": true, "kinetic_energy": "O 83%"}, {"frequency_cm-1": 395, "symmetry": "Bu (⊥ b)", "relative_intensity": 2, "raman_active": false, "kinetic_energy": "O 80%"}, {"frequency_cm-1": 406, "symmetry": "Au (∥ b)", "relative_intensity": 52, "raman_active": false, "kinetic_energy": "O 97%", "motion": "stretches Bi–O"}, {"frequency_cm-1": 435, "symmetry": "Bu (⊥ b)", "relative_intensity": 80, "raman_active": false, "kinetic_energy": "O 92%", "motion": "stretches Bi–O"}, {"frequency_cm-1": 491, "symmetry": "Ag", "relative_intensity": null, "raman_active": true, "kinetic_energy": "O 100%", "motion": "stretches Bi–O"}, {"frequency_cm-1": 579, "symmetry": "Bu (⊥ b)", "relative_intensity": 50, "raman_active": false, "kinetic_energy": "O 95%", "motion": "stretches Bi–O"}, {"frequency_cm-1": 581, "symmetry": "Bg", "relative_intensity": null, "raman_active": true, "kinetic_energy": "O 99%", "motion": "stretches Bi–O"}, {"frequency_cm-1": 640, "symmetry": "Ag", "relative_intensity": null, "raman_active": true, "kinetic_energy": "O 95%", "motion": "stretches Bi–O"}]}, "ground_state": {"method": "r²SCAN", "program": "dft", "energy_above_hull_meV_per_atom": 51, "magnetic_order": "none"}, "notes_on_the_results": {"notes": ["The second strongest line, at 435 cm⁻¹, is 80% as strong as the strongest, so a small error could make them change places.", "The Born charges, as means over directions and each element's atoms, are 2.44 for Ca, 3.39 for Bi, −2.25 for O and −1.33 for F. A line's dipole needn't follow from the mean Born charges, since their principal values run from 2.45 to 4.25 for Bi, from −3.75 to −1.00 for O and from −1.60 to −1.10 for F.", "The remaining notes are on the crystal's structure and ground state.", "Without spin–orbit coupling, a wide gap in r²SCAN of an oxide of Bi is typically within about 10% of the measured edge of absorption."]}, "run_times": {"this_property": ["r²SCAN DFPT Γ-point phonons, permittivity and Born charges with their ground state (10 atoms, 48 k-points, further k-points of its own for the field's response): 26 s on 16 vCPUs (Intel Xeon)."]}}